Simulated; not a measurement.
{"formula": "Sc2Nb2C3", "space_group": "C2/m", "property": "electric field gradients and quadrupole couplings", "method": {"name": "r²SCAN", "program": "dft", "known_error": "In our tests on 74 crystals, 83 quadrupole couplings of various elements lay typically 10% from the measured ones, and within 25% four times in five, though small ones can be far off."}, "notes": ["The gradients are for atoms at rest. Vzz is the tensor's principal value of largest size. A coupling is the size of eQVzz/h, for the isotope's tabulated quadrupole moment Q (Stone, IAEA, INDC(NDS)-0833, 2021). A site's number counts its element's sites in the structure's order."], "caution": "Some of these results are doubtful; see the notes after them.", "values": {"sites": {"Sc": {"Vzz_1e21_V_per_m2": -2.29, "asymmetry": 0.5, "isotope": "45Sc", "quadrupole_coupling_size_MHz": 12.2, "highest_NQR_line_MHz": 2.54}, "Nb": {"Vzz_1e21_V_per_m2": 8.44, "asymmetry": 0.17, "Vzz_axis": "towards a neighbouring C", "isotope": "93Nb", "quadrupole_coupling_size_MHz": 65.3, "highest_NQR_line_MHz": 10.9}, "C1": {"Vzz_1e21_V_per_m2": 1.28, "asymmetry": 0.03}, "C2": {"Vzz_1e21_V_per_m2": -0.48, "asymmetry": 0.67}}}, "structure": {"cell": {"a": 10.616, "b": 3.184, "c": 5.644, "beta": 98.63}, "sites": [["Sc", "4i", 0.1318, 0, 0.3789], ["Nb", "4i", 0.3717, 0, 0.0952], ["C", "2a", 0, 0, 0], ["C", "4i", 0.2494, 0, 0.7602]], "relaxed_in": "r²SCAN", "starting_structure": "a guess, made by putting other elements into another crystal's structure, and relaxing or resizing it with learned potentials"}, "ground_state": {"method": "r²SCAN", "program": "dft", "energy_above_hull_meV_per_atom": 3, "magnetic_order": "none"}, "notes_on_the_results": {"notes": ["By Löwdin's projections, Nb's d orbitals hold 3.96 electrons, and dxy + dx²−y² − (dxz + dyz)/2 − dz² is −0.09, with z along the axis of Vzz. These counts move charge from anions to cations, so they compare only between sites with like neighbours, and to about 0.03 electron. A positive imbalance makes Vzz more positive, but uneven p orbitals, which aren't counted, often outweigh it.", "At Sc, C1 and C2, a coarser mesh of k-points may change the gradient by up to a quarter, or by 0.04 × 10²¹ V/m² where it is small."]}, "run_times": {"this_property": ["r²SCAN single point with electric field gradients, 2 runs (7 atoms): 11 s (2,000 k-points) and 22 s (4,704 k-points) on 16 vCPUs (AMD EPYC).", "r²SCAN single point (7 atoms, 1,024 k-points): 8 s on 16 vCPUs (AMD EPYC).", "Together these used 11 vCPU-minutes."]}}